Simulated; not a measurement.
{"formula": "NH4AlF4", "space_group": "P4_2/mbc", "property": "surface energy and band edges", "of": {"face": "(1 0 0)", "termination": "F, with H at 0.14 Å beneath it as cut"}, "method": {"name": "r²SCAN+rVV10 on a slab, with HSE06 for the band edges that are marked so", "program": "dft", "known_error": "In our tests on ten faces, ionisation energies were on average 0.4 eV off in HSE06 and 0.8 in r²SCAN, and up to 1.1 and 1.7 too low (MgO), and seven faces' affinities 0.3 and 0.4 eV off on average, and up to 0.9 and 1.2; the surface energy is untested."}, "notes": ["The band edges are the crystal's own, and leave out the face's states in the gap.", "Layers, chains or molecules can stay where the learned potential left them, with forces under the limit, so the outer atoms' moves are unsure.", "The cut breaks 6.3 Al–F (1.81 to 1.82 Å) bonds per nm², besides 6.3 H···F (1.84 Å) hydrogen bonds, for the two new faces together.", "The slab is bare and stoichiometric. A learned potential (PET-OMat) chose its cut and starting positions, from which r²SCAN+rVV10 relaxed it, with its middle held. A reconstruction may have been missed.", "The remaining notes are on the crystal's structure and ground state.", "The gap in r²SCAN+rVV10 is typically 20 to 30% too narrow, by our tests."], "caution": "Some of these results are doubtful; see the notes after them.", "values": {"surface_energy_J_per_m2": 0.68, "ionisation_energy_eV": 9.35, "electron_affinity_eV": 1.45, "ionisation_energy_hse06_eV": 10.46, "electron_affinity_hse06_eV": 1.01, "gap_at_face_eV": 7.19, "filled_surface_states_above_valence_top_eV": 0.58, "empty_surface_states_below_conduction_bottom_eV": 0.12, "tensile_surface_stress_averaged_over_directions_N_per_m": 0.8, "outer_atoms_move_out_from_slab_middle_A": {"F": -0.18}}, "structure": {"cell": {"a": 5.016, "c": 12.609}, "sites": [["N", "4b", 0, 0, 0.25], ["H", "16i", 0.0013, 0.1684, 0.2033], ["Al", "4c", 0, 0.5, 0], ["F", "8f", 0, 0.5, 0.1407], ["F", "8h", 0.1958, 0.1962, 0]], "relaxed_in": "r²SCAN+rVV10", "starting_structure": "a measured one from the Crystallography Open Database", "slab": {"atoms": 160, "thickness_A": 20.1, "surface_cell": {"a": 5.02, "b": 12.61, "gamma": 90.0}}}, "ground_state": {"method": "r²SCAN+rVV10", "program": "dft", "energy_above_hull_meV_per_atom": 0, "magnetic_order": "none"}, "notes_on_the_results": {"notes": ["Relaxing moves H atoms by up to 1.4 Å, so the values are of a face that has rearranged, and may no longer end as it was cut.", "The gap is wider than any in our tests, so the band edges may be off by more than in those."]}, "run_times": {"this_property": ["The learned potential PET-OMat, first guess at the structure, which DFT may not use (40 atoms): 13 s on 4 vCPUs (AMD EPYC).", "The learned potential PET-OMat, screening and relaxations of candidate slabs, 4 runs: from 5.8 min (at most 128 atoms, 1 face) to 24 min (at most 200 atoms, 8 faces) on 16 vCPUs (AMD EPYC), summing to 50 min.", "r²SCAN+rVV10 relaxation in a fixed cell, 6 runs (cell with vacuum): from 41 s (40 atoms, 16 k-points, 11 steps) to 89 s (120 atoms, 8 k-points, 11 steps) on 16 vCPUs (AMD EPYC), summing to 6.5 min.", "r²SCAN+rVV10 single point, 9 runs (cell with vacuum): from 7 s (40 atoms, 9 k-points) to 80 s (200 atoms, 8 k-points) on 16 vCPUs (AMD EPYC), summing to 4.3 min.", "r²SCAN+rVV10 single point, 3 runs (40 atoms): from 10 s (32 k-points) to 20 s (56 k-points) on 4 vCPUs (AMD EPYC), summing to 47 s.", "r²SCAN+rVV10 single point with band energies, 3 runs (cell with vacuum): from 63 s (80 atoms, 16 k-points, bands at 38 k-points) to 2.4 min (200 atoms, 8 k-points, bands at 18 k-points) on 16 vCPUs (AMD EPYC), summing to 5.5 min.", "r²SCAN+rVV10 single point with band energies, 2 runs (40 atoms, bands at 1 k-point): 8 s (16 k-points) and 8 s (32 k-points) on 4 vCPUs (AMD EPYC).", "HSE06 single point, 4 runs: from 10 s (40 atoms, 16 k-points) to 84 s (120 atoms, 3 k-points, cell with vacuum) on 16 vCPUs (AMD EPYC), summing to 3.1 min.", "Together these used 19 vCPU-hours.", "These runs were for 3 cuts of its faces together."]}}